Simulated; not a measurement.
{"material": "amorphous SiO₂/largely crystalline HfO₂ with an oxide layer of 75% Sm and 25% P", "family": "dipole layers between amorphous silica and largely crystalline hafnia", "design": {"dopant": "Sm", "codopant": "P", "share": 25}, "added_cations_1e14_per_cm2": {"P": 1.81, "Sm": 5.44}, "method": "Learned potentials made this structure. NEP89 quenched the two films, and PET-MAD relaxed them, and then, with every mass set to 25 u, melted the middle of the stack at 5000 K, held it at 3200 K for 4.5 ps, cooled it to 1400 K in 9 ps and then to 100 K, and relaxed it. r²SCAN in our DFT code at 500 eV (PAW, Γ point, dipole correction) then relaxed it for up to 12 steps, towards 0.12 eV/Å. Atoms tagged 0 stayed where the potentials put them, and those tagged 2 moved as one body. The undoped stacks' and crystalline oxides' values were calculated beforehand in our DFT code, with the same PAW files. A threshold shift is the vacuum step of a blank, which is the same stack with a layer of HfO₂, less this stack's. The learned potential is poor for open 4f shells, so it melted Y in place of Sm, and only the DFT relaxation tells the two apart. There Sm is trivalent, with its 4f electrons held in the core, so their levels are left out of the gap. In trials with P alone, no chain of bonds joined the silica to the hafnia in 3 of 16 cells. The shift of such a cell is that of two separate faces with the oxide between them, and not of a bonded gate stack.", "check_against_measurements": "This method missed its check: for six elements, differences between mean shifts were 0.32 V off, where 0.25 was allowed and predicting no change gives 0.44. That supports a large change's direction, and not its size. The other quantities are unchecked. No measured shift was compared for P. No measured shift was compared for Sm.", "limits": "There is no silicon channel, gate metal or fixed charge, and the layer was put at the interface by hand. The potentials have no explicit long-range electrostatics. PET-MAD's energies favour large dipoles more than r²SCAN's do, so it probably exaggerates differences between layers. The slab's free faces can set its gap. The melt's height is fixed by an assumed volume for each oxide, which the added thickness mostly repeats.", "note": "This is one small glass. Its step scatters from glass to glass by 0.6 to 1.2 V, depending on the layer, so only the mean of many is a prediction. A state's shares are as our DFT code divides it among the atoms, and another division would give other shares.", "caution": "Some of these results are doubtful; see the notes after them.", "zero_of_the_shifts": "The blank only adds HfO₂ to HfO₂, which should shift nothing, yet its vacuum step lies 0.26 ± 0.05 V from that of the stack with no layer, for an unknown cause. So the zero of these shifts is unsure by about that much, and those from the blank were mostly more negative than the measured ones.", "threshold_shift_of_all_cells_V": {"mean": -0.531, "standard_error": 0.08, "cells": 126, "mean_from_the_stack_with_no_layer": -0.278}, "r2SCAN": {"vacuum_step_hafnia_less_silica_eV": -1.079, "slab_gap_eV": 4.391, "highest_filled_state_shares": {"Si": 0.01, "O": 0.94, "Hf": 0.03, "Sm": 0.02, "P": 0.0}, "lowest_empty_state_shares": {"Si": 0.0, "O": 0.4, "Hf": 0.6, "Sm": 0.0, "P": 0.0}, "threshold_shift_V": -1.003, "largest_force_left_eV_per_angstrom": 0.334, "dopants": {"P": {"effective_coordination_number": 3.95, "oxygen_bond_angstrom": 1.536, "share_of_its_oxygens_on_Si": 0.12, "share_of_its_oxygens_on_Hf": 0.75}, "Sm": {"effective_coordination_number": 4.86, "oxygen_bond_angstrom": 2.293, "share_of_its_oxygens_on_Si": 0.52, "share_of_its_oxygens_on_Hf": 0.52}}, "Si_O_Si_bridges": 42, "oxygens_on_one_Si": 12, "O_O_bonds": 0}, "structure_from_the_learned_potentials": {"cell_angstrom": [10.5, 10.5, 29.0], "elements": "Si Si Si O O Si O Si O O O O O Si O Si O Si O O O Si O O Si O O O O O Si Si Si O Si Si O Si O O O O Si O Si O O O O O Si Si O O O Si Si O O O Si O O Si O O O O O O O O Hf O O O Hf O O O O O O O O O O O Hf Hf O O O O Hf O Hf Hf Hf Hf Hf O O O O Hf O Hf O Hf Hf O O O O Hf O O Hf O Hf Hf Hf O O Hf Hf O Hf Hf O O O O Hf O O O O O O O O O O O O Sm O P P O Sm O O Sm Sm O O O O O Sm O Sm O", "tags": "1000001001111010101000100000111111001100000110100011111111101111011010001222122122122221111112211121212112121222112111222112211122122121112212211111111111111111111111", "positions_angstrom": [[1.377, 5.307, 15.113], [4.351, 6.326, 8.592], [2.448, 8.462, 7.743], [2.838, 4.144, 5.903], [7.627, 9.33, 5.045], [5.653, 1.527, 7.492], [5.195, 0.688, 8.811], [7.677, 0.293, 5.739], [6.146, 0.677, 6.173], [1.18, 3.729, 14.626], [8.12, 8.142, 12.507], [3.944, 6.518, 10.138], [2.293, 7.664, 11.675], [7.079, 5.138, 5.845], [7.827, 0.247, 13.506], [1.261, 4.443, 6.153], [0.903, 5.845, 9.805], [0.442, 7.311, 6.093], [4.276, 9.236, 10.525], [1.574, 8.473, 6.359], [0.241, 3.421, 5.351], [9.214, 2.897, 5.668], [7.87, 3.765, 10.44], [8.537, 1.519, 5.009], [8.112, 7.9, 5.675], [5.745, 7.101, 8.433], [7.882, 7.853, 7.296], [10.353, 6.924, 7.544], [10.413, 3.456, 10.118], [0.021, 7.456, 12.89], [0.322, 7.2, 9.13], [9.313, 7.367, 11.744], [7.568, 5.251, 11.036], [7.74, 6.32, 9.778], [7.291, 6.694, 8.285], [4.309, 4.074, 6.581], [6.48, 2.424, 12.723], [7.842, 1.778, 13.185], [3.362, 9.729, 8.091], [4.557, 2.524, 6.894], [8.149, 4.062, 5.284], [8.451, 0.153, 7.157], [8.473, 1.536, 8.026], [9.8, 7.801, 10.261], [3.919, 10.41, 9.421], [7.405, 5.312, 7.437], [1.438, 8.358, 9.004], [3.285, 7.091, 7.657], [7.002, 2.208, 8.095], [9.685, 7.836, 5.241], [4.856, 2.168, 12.995], [9.067, 2.708, 10.524], [6.245, 5.272, 11.874], [2.178, 6.22, 13.966], [9.067, 2.137, 12.089], [1.647, 7.611, 13.157], [2.752, 2.264, 10.885], [8.936, 1.4, 9.571], [1.67, 2.025, 12.027], [4.376, 4.826, 8.016], [3.835, 7.763, 11.183], [4.705, 0.591, 13.449], [2.423, 3.569, 9.928], [1.083, 4.29, 9.381], [0.984, 4.418, 7.772], [2.808, 0.929, 9.952], [4.237, 2.42, 11.501], [9.368, 2.627, 7.266], [1.989, 8.94, 13.936], [7.318, 6.586, 5.111], [1.026, 5.926, 5.515], [5.529, 4.662, 5.656], [1.279, 10.204, 19.896], [4.016, 6.591, 22.169], [6.503, 1.345, 23.928], [4.016, 10.091, 22.171], [6.513, 3.043, 19.882], [6.546, 6.592, 21.971], [1.298, 6.587, 21.992], [5.726, 4.869, 20.392], [6.502, 4.843, 23.925], [3.704, 1.337, 23.989], [5.316, 1.462, 20.381], [8.943, 8.339, 23.991], [1.258, 4.838, 23.948], [6.503, 8.348, 23.921], [9.272, 3.084, 22.177], [4.553, 5.814, 15.954], [6.156, 10.131, 19.723], [3.979, 5.084, 17.759], [7.506, 8.63, 19.298], [0.178, 4.762, 20.233], [8.554, 4.076, 16.537], [6.545, 10.098, 21.967], [2.555, 6.588, 23.572], [7.716, 0.947, 19.662], [1.409, 6.398, 19.839], [9.511, 4.771, 18.356], [10.39, 1.336, 22.471], [9.331, 1.445, 18.725], [7.796, 10.089, 23.556], [3.447, 1.403, 15.964], [1.3, 10.089, 21.991], [3.261, 3.034, 17.863], [0.494, 2.963, 18.085], [2.554, 3.087, 23.571], [0.241, 6.396, 18.227], [10.387, 4.836, 22.474], [5.44, 8.775, 14.937], [7.796, 6.589, 23.558], [2.555, 10.088, 23.572], [9.272, 10.087, 22.175], [5.594, 0.407, 17.946], [2.526, 1.261, 19.789], [6.547, 3.087, 21.969], [1.745, 3.027, 19.809], [8.022, 7.76, 16.44], [8.274, 6.116, 19.042], [7.795, 3.086, 23.558], [3.703, 8.338, 23.988], [5.134, 4.841, 22.452], [1.838, 2.676, 16.369], [6.518, 6.788, 19.834], [1.3, 3.083, 21.989], [4.018, 3.09, 22.173], [5.971, 7.313, 16.248], [4.985, 1.99, 17.079], [5.252, 8.35, 20.37], [5.133, 8.342, 22.45], [5.135, 1.341, 22.451], [2.92, 6.896, 18.35], [1.259, 8.34, 23.949], [8.942, 4.836, 23.989], [10.317, 10.19, 18.458], [10.388, 8.339, 22.474], [5.607, 6.396, 18.138], [0.076, 1.472, 20.359], [0.371, 8.244, 20.273], [1.259, 1.34, 23.949], [8.945, 1.335, 23.99], [2.746, 4.814, 19.66], [9.273, 6.588, 22.179], [3.702, 4.84, 23.987], [2.049, 8.746, 16.77], [8.665, 1.592, 16.777], [10.46, 5.969, 15.393], [5.617, 3.602, 18.142], [8.747, 6.905, 14.551], [6.56, 2.548, 15.835], [8.065, 2.739, 15.976], [3.053, 8.373, 17.831], [4.774, 7.593, 12.472], [4.966, 5.478, 13.612], [8.892, 5.77, 11.919], [2.831, 9.171, 19.127], [9.312, 8.143, 18.248], [3.444, 9.829, 15.182], [2.195, 4.877, 16.477], [0.885, 1.224, 15.491], [6.724, 6.272, 14.646], [4.436, 8.602, 17.231], [4.379, 3.374, 13.944], [0.371, 1.974, 13.615], [8.438, 3.32, 19.25], [6.191, 9.323, 13.035], [8.599, 2.63, 14.467]]}, "structure_after_r2SCAN": {"cell_angstrom": [10.5, 10.5, 29.0], "elements": "Si Si Si O O Si O Si O O O O O Si O Si O Si O O O Si O O Si O O O O O Si Si Si O Si Si O Si O O O O Si O Si O O O O O Si Si O O O Si Si O O O Si O O Si O O O O O O O O Hf O O O Hf O O O O O O O O O O O Hf Hf O O O O Hf O Hf Hf Hf Hf Hf O O O O Hf O Hf O Hf Hf O O O O Hf O O Hf O Hf Hf Hf O O Hf Hf O Hf Hf O O O O Hf O O O O O O O O O O O O Sm O P P O Sm O O Sm Sm O O O O O Sm O Sm O", "tags": "1000001001111010101000100000111111001100000110100011111111101111011010001222122122122221111112211121212112121222112111222112211122122121112212211111111111111111111111", "positions_angstrom": [[1.662, 5.682, 15.287], [4.351, 6.326, 8.592], [2.448, 8.462, 7.743], [2.838, 4.144, 5.903], [7.627, 9.33, 5.045], [5.653, 1.527, 7.492], [5.225, 0.679, 8.797], [7.677, 0.293, 5.739], [6.146, 0.677, 6.173], [1.405, 4.145, 14.733], [8.227, 8.3, 12.424], [3.935, 6.568, 10.134], [2.375, 7.857, 11.686], [7.079, 5.138, 5.845], [7.939, 0.481, 13.527], [1.261, 4.443, 6.153], [0.903, 5.872, 9.806], [0.442, 7.311, 6.093], [4.342, 9.302, 10.49], [1.574, 8.473, 6.359], [0.241, 3.421, 5.351], [9.214, 2.897, 5.668], [7.999, 3.871, 10.411], [8.537, 1.519, 5.009], [8.112, 7.9, 5.675], [5.745, 7.101, 8.433], [7.882, 7.853, 7.296], [10.353, 6.924, 7.544], [10.53, 3.415, 10.098], [0.127, 7.651, 12.842], [0.331, 7.219, 9.112], [9.408, 7.504, 11.71], [7.711, 5.35, 11.035], [7.81, 6.394, 9.758], [7.291, 6.694, 8.285], [4.309, 4.074, 6.581], [6.606, 2.689, 12.781], [7.971, 2.009, 13.211], [3.362, 9.729, 8.091], [4.557, 2.524, 6.894], [8.149, 4.062, 5.284], [8.451, 0.153, 7.157], [8.473, 1.536, 8.026], [9.837, 7.894, 10.208], [3.927, 10.455, 9.4], [7.405, 5.312, 7.437], [1.453, 8.368, 9.0], [3.285, 7.091, 7.657], [7.002, 2.208, 8.095], [9.685, 7.836, 5.241], [4.967, 2.463, 12.919], [9.142, 2.756, 10.508], [6.42, 5.394, 11.916], [2.225, 6.657, 14.087], [9.186, 2.276, 12.084], [1.724, 7.953, 13.149], [2.924, 2.437, 10.838], [8.939, 1.436, 9.578], [1.897, 2.285, 12.04], [4.376, 4.826, 8.016], [3.895, 7.838, 11.149], [4.76, 0.89, 13.294], [2.522, 3.68, 9.847], [1.13, 4.327, 9.368], [0.984, 4.418, 7.772], [2.908, 1.041, 9.974], [4.425, 2.691, 11.383], [9.368, 2.627, 7.266], [1.971, 9.333, 13.861], [7.318, 6.586, 5.111], [1.026, 5.926, 5.515], [5.529, 4.662, 5.656], [1.941, 10.834, 19.846], [4.788, 7.242, 22.119], [7.276, 1.996, 23.878], [4.788, 10.742, 22.121], [7.308, 3.7, 19.837], [7.318, 7.243, 21.922], [2.071, 7.238, 21.943], [6.497, 5.527, 20.336], [7.275, 5.494, 23.876], [4.476, 1.989, 23.939], [6.058, 2.113, 20.237], [9.715, 8.99, 23.942], [2.03, 5.489, 23.899], [7.275, 8.999, 23.872], [10.045, 3.736, 22.127], [4.95, 6.304, 16.035], [7.02, 10.705, 19.734], [4.624, 5.618, 17.877], [8.353, 9.214, 19.302], [0.878, 5.35, 20.207], [8.81, 4.534, 16.338], [7.317, 10.749, 21.918], [3.327, 7.24, 23.522], [8.458, 1.666, 19.64], [2.031, 6.988, 19.837], [10.148, 5.425, 17.995], [11.163, 1.987, 22.422], [10.051, 2.121, 18.639], [8.568, 10.741, 23.506], [4.123, 1.813, 16.217], [2.072, 10.741, 21.941], [3.792, 3.608, 17.947], [1.126, 3.508, 17.94], [3.327, 3.738, 23.522], [0.875, 7.01, 18.242], [11.16, 5.487, 22.424], [5.612, 9.069, 14.678], [8.568, 7.24, 23.509], [3.327, 10.74, 23.523], [10.044, 10.738, 22.125], [6.292, 0.607, 17.97], [3.228, 1.87, 19.758], [7.32, 3.739, 21.919], [2.405, 3.645, 19.735], [8.364, 8.31, 16.25], [8.854, 6.702, 18.658], [8.568, 3.737, 23.508], [4.475, 8.99, 23.938], [5.906, 5.492, 22.403], [2.536, 3.138, 16.318], [7.253, 7.406, 19.728], [2.072, 3.734, 21.94], [4.791, 3.741, 22.123], [6.295, 7.873, 16.132], [5.477, 2.306, 17.532], [6.034, 8.974, 20.324], [5.905, 8.994, 22.4], [5.908, 1.992, 22.402], [3.477, 7.468, 18.34], [2.031, 8.991, 23.899], [9.714, 5.487, 23.94], [11.0, 10.868, 18.388], [11.161, 8.99, 22.424], [6.14, 7.081, 18.123], [0.78, 2.132, 20.301], [1.114, 8.897, 20.256], [2.032, 1.991, 23.899], [9.718, 1.986, 23.941], [3.431, 5.432, 19.684], [10.045, 7.239, 22.13], [4.474, 5.491, 23.937], [2.226, 9.123, 16.824], [9.223, 2.09, 16.721], [10.765, 6.232, 15.894], [6.21, 4.132, 18.192], [9.024, 7.044, 14.591], [6.89, 2.795, 16.039], [8.372, 3.122, 15.974], [3.42, 8.893, 17.729], [4.875, 7.694, 12.393], [5.132, 5.757, 13.686], [9.046, 5.895, 11.883], [3.426, 9.84, 18.935], [10.025, 8.8, 17.917], [3.578, 10.369, 15.068], [2.714, 5.291, 16.453], [1.723, 1.551, 15.414], [6.967, 6.608, 14.646], [4.68, 9.128, 16.905], [4.393, 3.597, 13.91], [0.621, 2.288, 13.71], [9.159, 4.0, 19.052], [6.321, 9.584, 12.754], [8.753, 2.922, 14.418]]}, "notes_on_the_results": {"known_limit": "Where our DFT code holds a lanthanide's 4f shell in the core, it uses pslibrary's PAW files with an added f projector. That projector was set by agreement with VASP, so a repeat in VASP isn't wholly independent. "}, "run_times": ["melt and quench of 2 cells with the learned potential PET-MAD, 64 runs (166 atoms): 2,978 to 6,451 s each on 4 vCPUs (AMD EPYC, Intel Xeon).", "r²SCAN relaxation in our DFT code, 128 runs (166 atoms): 169 to 1,270 s each on 16 vCPUs (AMD EPYC, Intel Xeon).", "HSE06 single point in our DFT code, 3 runs (166 atoms): 434 to 578 s each on 16 vCPUs (AMD EPYC)."]}